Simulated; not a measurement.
{"property": "core-level binding energies and their shifts (XPS)", "surface": "hydroxylated α-Al₂O₃(0001), with 15.3 bridging OH per nm²", "species": "butanal (butanal), adsorbed whole. No atom of it is within bonding distance of the surface. It accepts 2 hydrogen bonds.", "structure_from": "r²SCAN+rVV10 in our DFT code relaxed it, after a search with a learned potential. It's the lowest structure found in which the adsorbate stays whole, and its reactions, which may lead lower, weren't searched for. In that functional it lies at -0.72 eV from the clean slab and the free adsorbate.", "series": ["Core levels after adsorption of aldehydes and ketones on hydroxylated α-Al₂O₃(0001), with 15.3 bridging OH per nm², changing the groups on the carbonyl", "Core levels after adsorption of butanal on hydroxylated crystalline oxides, changing the oxide", "Core levels after adsorption of butanal on the metals, nitrides and oxides that meet in selective deposition, changing the surface"], "slab": "The slab was cut from the bulk crystal, with 4 Al–O₃–Al layers, of which the lowest is held. Each outer Al was replaced by three H. Its back is bare and relaxed. Here its cell has 49 Al, 85 O, 29 H and 4 C in all, on 1.37 nm², which makes 0.73 of the added species per nm².", "definition": "A binding energy is the energy that takes one electron out of that atom's core shell, with the other electrons relaxed and the nuclei held, as in the main line of an X-ray photoelectron spectrum (XPS). It counts from the clean face's vacuum level, with the substrate's own lines held where they are on the clean face, as spectra are aligned in practice. A measured spectrum counts from the sample's Fermi level, and so lies several eV lower, so it's the distances between the lines here, the substrate's included, that compare with one. A shift is this line less the other, so that a positive one is a higher binding energy. Its initial-state part is the change in the depth of the shell's Kohn–Sham level without a hole, and its final-state part is the rest, which is negative where the hole is better screened. Satellites, multiplets and vibrations are left out.", "method": "Plane-wave PAW DFT in VASP 6.6.1, in r²SCAN, HSE06 and PBEsol, all on that one structure, with a cutoff of 450 eV, real-space projectors, Gaussian smearing of 0.05 eV, the Γ point, and the Coulomb kernel cut off across the vacuum. The PAW files are Al_GW, O, H and C. Each energy is the difference of two self-consistent total energies, with and without the hole (ΔSCF). The hole is spherical and has no spin, and the rest of the core is frozen. The runs have no spin. The electron leaves the slab. Our own classical correction turns the thin slab, with a hole in every cell, into a thick solid with one hole. It treats the hole as a charge in a layered dielectric (after Komsa and Pasquarello, Phys. Rev. Lett. 110, 095505, 2013), whose permittivity is the slab's own answer to a field in r²SCAN. With a hole the bands' fillings are held, with few or no empty bands, so VASP's warnings of too few bands and of their order are expected. The energy is minimised until a step gains under 3 meV, or for at most 16 steps (twice, if those still gain over 30), in PBEsol from the ground state's orbitals, and then in each other functional from the last one's. That aims at the state which grows out of the ground state, though where the hole pulls an empty level down, electrons can drift into it. Charges are Bader's, from critic2, and count the hole's own. They're only a rough guide to a shift, since a hole makes its atom's basin swell, and the border between two atoms of one element moves easily. So a species' gain of Bader electrons overstates what the hole draws from the slab, most of all where its atom is bonded to the surface. A bond here is a distance within about 0.4 Å of the sum of two covalent radii.", "scale": "The calculation gives only differences, so each functional is made to match one measured line of each element, which no shift depends on: O 1s at 539.9 eV in H2O gas (as given by Ozaki et al., 2016); C 1s at 290.84 eV in CH4 gas (as given by Wang and Chong, 2025); Al 2p3/2 at 72.7 eV from the Fermi level in aluminium (as given by Preobrajenski et al., 2021), with HSE06 made to match r²SCAN on AlCl3 gas instead. ", "known_errors": "Our lab check was on OH, water and small molecules on oxides, half of them on TiO₂. r²SCAN missed 14 measured shifts between two lines of one element in one sample by 0.30 eV on average, or 11% of their mean size (HSE06 by 0.31 eV and PBEsol by 0.29 eV), and by 1.1 at most, and had the right sign in 14 of the 14 of 0.2 eV or more. It missed 4 distances between lines of unlike elements by 0.34 eV on average, or 0.16% (HSE06 by 0.26 eV and PBEsol by 0.53 eV), and by 0.5 at most. That met our own marks. The scale of Al is set in a metallic crystal, and carries over to other materials less well. On such scales r²SCAN's binding energies of gases were off from measurements by -0.1 to +0.1 eV for Sn, -1.2 to -0.3 eV for Ti, -1.1 to -0.3 eV for Cr, +0.3 to +0.4 eV for Fe and +0.2 to +0.9 eV for Co (at most 0.3%), and no other element was tested. A distance between such a line and another element's has that error too, and shifts between like compounds should be surer. On the molecules by which we chose the PAW files, r²SCAN's shifts differed on average from those of all-electron PySCF, whose whole core relaxes, by 0.03 eV for O (2%; 8 molecules; 0.05 eV in the final-state part alone), 0.05 eV for C (1%; 10 molecules; 0.03 eV in the final-state part alone) and 0.15 eV for Al (6%; 6 molecules; 0.09 eV in the final-state part alone). In tests on a few insulators and semiconductors, a line moved by 0.03 eV on average and 0.16 at most with the holes twice as far apart, at the same coverage (21 holes, in PBEsol); by 0.03 eV on average and 0.10 at most with a thicker slab (9 holes, in PBEsol); by 0.01 eV on average and 0.08 at most with a finer k-mesh (15 holes, in PBEsol); by 0.03 eV on average and 0.13 at most with a cutoff of 600 eV and exact projectors (9 holes, in r²SCAN). Between our thin slabs of one compound, the distance of the substrate's own lines from each other varies by up to about 0.4 eV (0.7 in SrTiO₃). No shift of a surface species from a free molecule was checked against measurements, and such a one also has the error of the face's vacuum level. The lines are for this coverage, and include the field of the species in the other cells. In three PBEsol tests outside metals, a quarter of the coverage moved a line by 0.14 to 0.37 eV, or 14 to 27% of the species' change to the vacuum level. A line also depends on its structure: bonds 0.02 Å shorter moved one molecule's Hf 4f by 0.22 eV.", "substrate": {"about": "Its own lines are of a hole on one atom near the clean slab's middle, which is only 4 Å under its outermost atoms, moved by their initial-state shifts to the mean of that element's atoms there.", "binding_energy_eV": {"Al 2p3/2": {"r²SCAN": 77.52, "HSE06": 77.42, "PBEsol": 77.28}, "O 1s": {"r²SCAN": 534.24, "HSE06": 534.16, "PBEsol": 534.34}}, "standard_deviation_of_those_atoms'_levels_in_r²SCAN_eV": {"Al": 0.13, "O": 0.04}, "electronic_permittivity_in_the_slab's_middle_in_r²SCAN": 3.1, "change_of_the_vacuum_level_from_the_clean_face's_in_r²SCAN_eV": -0.04}, "lines": [{"line": "O 1s", "atom": "O1", "which_is": "O in butanal (which has no bond to the surface), bonded to C", "atoms_like_it_with_itself": 1, "bond_lengths_ang": {"C": [1.22]}, "hydrogen_bonds": ["accepted from O, 2.03 Å from the H", "accepted from O, 2.00 Å from the H"], "height_over_the_clean_face's_outermost_heavy_atom_ang": 2.5, "doubt": "Its energy was slow to settle, probably as electrons drifted into a level that the hole pulls down. So every functional's value may include some or all of that transfer, and a measured line may be split, or lie higher. ", "binding_energy_eV": {"r²SCAN": 536.69, "HSE06": 536.82, "PBEsol": 536.7}, "shifts": [{"from": "the substrate's own line", "eV": {"r²SCAN": 2.45, "HSE06": 2.66, "PBEsol": 2.36}, "initial-state_part_in_r²SCAN_eV": 2.16, "final-state_part_in_r²SCAN_eV": 0.29}, {"from": "free butanal's O bonded to C", "eV": {"r²SCAN": -1.51, "HSE06": -1.38, "PBEsol": -1.59}, "initial-state_part_in_r²SCAN_eV": -0.03, "final-state_part_in_r²SCAN_eV": -1.48}], "in_r²SCAN": {"bader_charge_without_and_with_the_hole_e": [-1.19, -0.7], "species'_gain_of_bader_electrons_with_the_hole": 0.29, "correction_for_the_hole's_images_already_included_eV": 2.43}}, {"line": "C 1s", "atom": "C2", "which_is": "C in butanal (which has no bond to the surface), bonded to H, O and C", "atoms_like_it_with_itself": 1, "bond_lengths_ang": {"H": [1.11], "O": [1.22], "C": [1.49]}, "height_over_the_clean_face's_outermost_heavy_atom_ang": 2.6, "binding_energy_eV": {"r²SCAN": null, "HSE06": null, "PBEsol": null}}, {"line": "C 1s", "atom": "C3", "which_is": "C in butanal (which has no bond to the surface), bonded to 2 H and 2 C", "atoms_like_it_with_itself": 2, "bond_lengths_ang": {"H": [1.09, 1.09], "C": [1.52, 1.52]}, "height_over_the_clean_face's_outermost_heavy_atom_ang": 3.2, "binding_energy_eV": {"r²SCAN": 289.91, "HSE06": 289.95, "PBEsol": 289.91}, "shifts": [{"from": "free butanal's C bonded to 2 H and 2 C (the one at 290.87 eV in r²SCAN, 1.52 and 1.52 Å from its heavy neighbours)", "eV": {"r²SCAN": -0.96, "HSE06": -0.95, "PBEsol": -1.02}, "initial-state_part_in_r²SCAN_eV": -0.05, "final-state_part_in_r²SCAN_eV": -0.91}], "in_r²SCAN": {"bader_charge_without_and_with_the_hole_e": [0.05, -1.08], "species'_gain_of_bader_electrons_with_the_hole": 0.08, "range_of_the_like_atoms'_initial-state_shifts_from_this_one_eV": [0.0, 0.14], "correction_for_the_hole's_images_already_included_eV": 2.64}}, {"line": "C 1s", "atom": "C4", "which_is": "C in butanal (which has no bond to the surface), bonded to 3 H and C", "atoms_like_it_with_itself": 1, "bond_lengths_ang": {"H": [1.09, 1.09, 1.1], "C": [1.52]}, "height_over_the_clean_face's_outermost_heavy_atom_ang": 3.3, "binding_energy_eV": {"r²SCAN": 289.81, "HSE06": 289.83, "PBEsol": 289.77}, "shifts": [{"from": "free butanal's C bonded to 3 H and C", "eV": {"r²SCAN": -0.98, "HSE06": -0.97, "PBEsol": -1.04}, "initial-state_part_in_r²SCAN_eV": -0.1, "final-state_part_in_r²SCAN_eV": -0.88}], "in_r²SCAN": {"bader_charge_without_and_with_the_hole_e": [0.06, -1.1], "species'_gain_of_bader_electrons_with_the_hole": 0.07, "correction_for_the_hole's_images_already_included_eV": 2.67}}], "agreement_of_the_functionals": {"shifts_whose_sign_they_agree_on": 4, "shifts_whose_sign_they_disagree_on": 0, "their_mean_span": "0.17 eV, or 11% of the shifts' mean size"}, "clean_face's_top_atoms'_binding_energies_in_r²SCAN_eV": ["O bonded to H and 2 Al, 0.0 Å deep: 535.89", "O bonded to 4 Al, 2.2 Å deep: 534.48"], "structure": {"about": "In Å, with z along the outward normal. The atoms with lines are numbered, and the rest of the species and the slab's nearest atoms follow.", "cell_ang": [[12.576, 0.0, 0.0], [-6.288, 10.891, 0.0], [0.0, 0.0, 21.0]], "atoms": ["O1 0.00 0.00 0.00", "C2 1.11 -0.48 0.08", "C3 2.12 1.76 0.71", "C4 3.44 2.52 0.84", "C 2.35 0.29 0.40", "H 3.27 3.59 1.01", "H 4.06 2.40 -0.06", "H 4.03 2.14 1.68", "H 1.54 1.86 1.62", "H 1.50 2.21 -0.08", "H 2.85 -0.22 1.24", "H 3.02 0.16 -0.46", "H 1.25 -1.57 -0.07", "H -0.85 -0.78 -1.64", "H 0.06 1.19 -1.64", "H 2.74 2.36 -1.68", "H 2.31 0.04 -2.54", "H 4.93 -0.50 -1.74", "H 3.93 4.23 -1.69", "O 4.45 -0.17 -2.50", "H 1.28 -3.59 -1.72", "O 1.58 -0.61 -2.52", "O 5.16 2.50 -2.51", "O 2.61 2.05 -2.57", "H 3.70 -2.36 -1.67", "O -0.09 1.41 -2.56", "O -0.99 -1.05 -2.55", "O 0.85 -3.27 -2.51", "H 5.91 3.11 -2.49", "O 0.66 4.05 -2.50", "O 3.53 4.51 -2.52", "Al 1.06 2.52 -3.41", "H 1.42 4.66 -2.48", "Al 1.97 -2.14 -3.42", "O 3.51 -2.61 -2.57"]}, "run_times": ["the ground state of a slab in VASP, in PBEsol and then r²SCAN and then HSE06, with its answer to a field (167 atoms): 2,179 s on 16 vCPUs (AMD EPYC).", "a core hole of a slab in VASP, in PBEsol and then r²SCAN and then HSE06, 4 runs (167 atoms): 838 to 1,537 s each on 16 vCPUs (AMD EPYC, Intel Xeon)."]}